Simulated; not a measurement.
{"formula": "YAu3F12", "space_group": "R-3c", "property": "electric field gradients and quadrupole couplings", "method": {"name": "r²SCAN", "program": "dft", "known_error": "These runs use's own PAW data, which differ from the ground state's."}, "notes": ["The gradients are for atoms at rest. Vzz is the tensor's principal value of largest size. A coupling is the size of eQVzz/h, for the isotope's tabulated quadrupole moment Q (Stone, IAEA, INDC(NDS)-0833, 2021). A site's number counts its element's sites in the structure's order.", "Spin–orbit coupling is left out, which can move the gradients at and beside Au. In our tests it moved some heavy elements' by next to nothing, and Bi's in Bi₂Se₃ by over half.", "The remaining notes are on the crystal's structure and ground state.", "In our tests on compounds of Rh, Ir, Pd, Pt or Au with oxygen or a halogen, the gap in r²SCAN was typically 30 to 50% narrower than HSE06's, which may itself be too wide.", "With spin–orbit coupling a gap in r²SCAN is usually too narrow, so it needn't be nearer the real one than the gap without."], "caution": "The crystal's structure or ground state is in some doubt; see the notes after the results.", "structure": {"cell": {"a": 10.261, "c": 16.02}, "sites": [["Y", "6a", 0, 0, 0.25], ["Au", "18e", 0.4143, 0, 0.25], ["F", "18e", 0.2239, 0, 0.25], ["F", "18e", 0.5998, 0, 0.25], ["F", "36f", 0.0138, 0.1593, 0.8563]], "relaxed_in": "r²SCAN", "starting_structure": "a guess, made by putting other elements into another crystal's structure, and relaxing or resizing it with learned potentials"}, "values": {"sites": {"Y": {"Vzz_1e21_V_per_m2": -1.54, "asymmetry": 0.0}, "Au": {"Vzz_1e21_V_per_m2": -20.7, "asymmetry": 0.14, "Vzz_axis": "at 90° to its shortest bond (to F)", "isotope": "197Au", "quadrupole_coupling_size_MHz": 274, "highest_NQR_line_MHz": 137}, "F1": {"Vzz_1e21_V_per_m2": 22.4, "asymmetry": 0.11}, "F2": {"Vzz_1e21_V_per_m2": 26.8, "asymmetry": 0.14}, "F3": {"Vzz_1e21_V_per_m2": 22.8, "asymmetry": 0.11}}}, "ground_state": {"method": "r²SCAN", "program": "dft", "energy_above_hull_meV_per_atom": 3, "magnetic_order": "none"}, "notes_on_the_results": {"notes": ["Among the atoms of Au, Vzz lies along 3 different directions.", "By Löwdin's projections in the DFT code, Au's d orbitals hold 8.80 electrons, and dxy + dx²−y² − (dxz + dyz)/2 − dz² is −0.92, with z along the axis of Vzz. These counts move charge from anions to cations, so they compare only between sites with like neighbours, and to about 0.03 electron. A positive imbalance makes Vzz more positive, but uneven p orbitals, which aren't counted, often outweigh it.", "The gradient at Au is less sure than the known error says. Those of linear gold(I) were 11 to 38% too small, and those of square-planar gold(III) up to 1.9 mm/s off, most of all where the measured one is near zero.", "The remaining notes are on the crystal's structure and ground state.", "The ground state's band edges weren't searched for again with spin–orbit coupling, so its gap with that may be too wide."]}, "run_times": {"this_property": ["r²SCAN single point with electric field gradients (32 atoms, 108 k-points): 89 s on 4 vCPUs (Intel Xeon).", "r²SCAN single point (32 atoms, 108 k-points): 19 s on 16 vCPUs (Intel Xeon).", "Together these used 11 vCPU-minutes."]}}